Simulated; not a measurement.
{"formula": "LaAl3Si2", "space_group": "P6/mmm", "property": "Bader charges", "method": {"name": "r²SCAN, with Bader's analysis of the density", "program": "our DFT code", "known_error": "In our tests on over 100 crystals, our DFT code's and VASP's mean charges of an element differed by 0.01 e in the median, and by about 0.3 e at most, in perchlorates, where our DFT code's match a calculation with all the electrons."}, "notes": ["A Bader charge is not an oxidation state: in a salt it's usually smaller, and in an alloy it also counts how the atoms share the space.", "Our own script averages the atoms' charges, and gives any maximum of the density on a bond between two like atoms of a non-metal or metalloid to those atoms.", "Electrons between the atoms, as in an electride, count as an atom's unless the density has a maximum there."], "structure": {"cell": {"a": 5.697, "c": 4.02}, "sites": [["La", "1a", 0, 0, 0], ["Al", "3g", 0.5, 0, 0.5], ["Si", "2c", "1/3", "2/3", 0]], "relaxed_in": "r²SCAN", "starting_structure": "a calculated one from the Alexandria database"}, "values": {"mean_charges_e": {"La": 1.37, "Al": 1.07, "Si": -2.28}, "mean_basin_volumes_Å3": {"La": 22.9, "Al": 12.2, "Si": 26.8}}, "ground_state": {"method": "r²SCAN", "program": "our DFT code", "energy_above_hull_meV_per_atom": 122, "magnetic_order": "none"}, "run_times": {"this_property": ["Our DFT code, r²SCAN single point with Bader charges (6 atoms, 972 k-points): 10 s on 4 vCPUs (AMD EPYC)."]}}